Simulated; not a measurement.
{"formula": "HfV3O9", "space_group": "Cc", "property": "spontaneous polarisation and its reversal", "method": {"name": "r²SCAN+U (U = 1 eV on V), by the Berry phase along a path from a relaxed non-polar structure, at 0 K", "program": "The DFT code, with our own scripts for that structure, the path, the branch and the barrier", "known_error": "The error of these figures isn't known, since our tests against measurement counted no such run."}, "notes": ["Of two far references that were found, DFT was given only the one that a learned potential, PET-OMat, chose after relaxing each itself. No value here is the potential's.", "The search can miss a real ferroelectric, as in our tests it did NaNO₂, which reverses by turning its groups.", "The values leave out spin–orbit coupling.", "The remaining notes are on the crystal's structure and ground state.", "r²SCAN+U can choose the wrong magnetic order, or give one to a crystal that really has none.", "A U can give moments to a compound with one d electron that really has none, as it does the metal SrVO₃, and VO₂, whose ions really pair."], "caution": "Some of these results are doubtful; see the notes after them.", "structure": {"cell": {"a": 14.562, "b": 7.153, "c": 10.452, "beta": 126.57}, "sites": [["Hf", "4a", 0, 0.2433, 0], ["V", "4a", 0.1284, 0.4064, 0.8181], ["V", "4a", 0.2543, 0.0413, 0.7553], ["V", "4a", 0.3645, 0.3987, 0.6746], ["O", "4a", 0.0259, 0.3536, 0.8425], ["O", "4a", 0.091, 0.4554, 0.1606], ["O", "4a", 0.1451, 0.0828, 0.1007], ["O", "4a", 0.2005, 0.192, 0.8217], ["O", "4a", 0.2467, 0.4907, 0.5038], ["O", "4a", 0.3242, 0.1715, 0.6953], ["O", "4a", 0.3497, 0.1072, 0.4005], ["O", "4a", 0.4042, 0.4695, 0.3333], ["O", "4a", 0.4708, 0.3779, 0.6549]], "relaxed_in": "r²SCAN+U (U = 1 eV on V)", "starting_structure": "a calculated one from the Alexandria database"}, "values": {"spontaneous_polarisation_μC_per_cm2": null, "switching_barrier_upper_bound_meV_per_atom": null, "polar_well_depth_upper_bound_meV_per_atom": null, "ideal_switching_field_upper_bound_MV_per_cm": null}, "ground_state": {"method": "r²SCAN+U", "program": "dft", "energy_above_hull_meV_per_atom": 51, "magnetic_order": "ferromagnetic", "kind_of_order_is_decided_in_this_method": false}, "notes_on_the_results": {"notes": ["This run failed a check, so its figures are only in these notes, as calculated, and aren't given as values. The route that was found is so long and so high that it says little of the crystal's own polarisation.", "The polarisation came out as 24.1 μC/cm², along [0.11 0 1]. The polarisation is the change from the reference, a non-polar structure halfway to the reversed crystal, on the one branch that the Berry phase follows over 11 points of a path from there to the crystal, which are interpolated and not relaxed. It is the charge that this route carries, and one that moves other atoms, or turns whole molecules, can give another size or the opposite sign.", "Relaxed with its symmetry held, the reference has space group C2/c, and came out 136 meV per atom above the crystal.", "With its own axes and origin, it has a = 12.912 Å, b = 7.017 Å, c = 9.144 Å and beta = 119.95°, with Hf at 4e (0, 0.5782, 0.25), V at 4c (0.25, 0.25, 0), V at 8f (0.1129, 0.163, 0.5452), O at 4a (0, 0, 0), O at 8f (0.0639, 0.332, 0.3996), O at 8f (0.1145, 0.3198, 0.9883), O at 8f (0.14, 0.2711, 0.7389) and O at 8f (0.2164, 0.0309, 0.5357).", "From the reference to the crystal, the crystal's sites move along the polarisation by Hf +0.67, V1 +0.48, V2 −0.25, V3 +0.03, O1 +0.46, O2 +0.09, O3 −0.25, O4 +0.12, O5 −0.08, O6 −0.42, O7 −0.26, O8 +0.56 and O9 −0.23 Å, measured from the mean of the O atoms. The largest shift in any direction is 1.26 Å, of O.", "Barrier to reversal: at most 275 meV per atom, at 46% of the way from the crystal to the reference. The points between the two are interpolated and not relaxed, so the hump may be far smaller or absent on a better path, and another route could be easier. Without the hump, the barrier would be the reference's own height.", "Ideal switching field: at most 553 MV/cm, from the path's steepest slope of the energy against the polarisation, with the whole crystal turning over at once. Real crystals switch at far lower fields, by moving the walls between domains, if they don't break down first.", "The path has a gap at every point that was calculated, and the reference's is 1.93 eV.", "The search found only far references, which take a large shear, or a shift of over 1.2 Å for some atom or 0.56 Å as a root mean square. A real crystal may well not switch by so long a route.", "With a U this crystal's electrons have several states, which weren't searched again in the reference. That could therefore lie lower, so its energy, the well's depth and the field aren't given as values. Where a reference slides back into the crystal, it is relaxed again from a symmetric filling of the orbitals, which can leave it tens of meV per atom too high.", "The remaining notes are on the crystal's structure and ground state.", "The magnetic order is undecided, since the lowest states are too close to rank with confidence."]}, "run_times": {"this_property": ["The learned potential PET-OMat, screening of polarisation-switching paths (26 atoms, 2 paths): 21 s on 4 vCPUs (Intel Xeon).", "r²SCAN+U relaxation, 2 runs (26 atoms, spin-polarised): 33 s (60 k-points, 2 steps) and 1.8 min (45 k-points, 13 steps) on 16 vCPUs (AMD EPYC).", "r²SCAN+U single point (26 atoms, 108 k-points, spin-polarised): 72 s on 16 vCPUs (AMD EPYC).", "r²SCAN+U single point with band energies, 2 runs (26 atoms, 108 k-points, spin-polarised): 45 s (bands at 5 k-points) and 85 s (bands at 74 k-points) on 16 vCPUs (AMD EPYC).", "r²SCAN+U single point with Berry-phase polarisation, 11 runs (26 atoms, 4×4×4 k-mesh, spin-polarised): 1.9 to 3.0 min each on 16 vCPUs (AMD EPYC), summing to 26 min.", "Together these used 8.6 vCPU-hours."]}}